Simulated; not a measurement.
{"formula": "CaMnIn5", "space_group": "P4/mmm", "property": "plasma frequency and Fermi velocity", "method": {"name": "r²SCAN", "program": "The DFT code and BoltzTraP2 26.3.1", "known_error": "In our tests on 28 metals, its plasma frequencies missed the measured ones by 13% in the median and were mostly too high, most of all in the magnets Fe and FeSn, at 1.7 and 2.6 times the measured."}, "notes": ["BoltzTraP2 interpolated the bands from 300 irreducible k-points. The sums over the Fermi surface are at 300 K, without spin–orbit coupling. The plasma frequency is Drude's, unscreened. All electrons are taken to have one mean free path λ, which isn't calculated. Correlations that make electrons heavier are left out.", "These are the figures of the magnetic order that is given, and can change much with that order.", "The remaining notes are on the crystal's structure and ground state.", "r²SCAN can give a metal moments that are too large, or that the real one lacks, and can choose the wrong order."], "caution": "The crystal's structure or ground state is in some doubt; see the notes after the results.", "structure": {"cell": {"a": 4.738, "c": 7.594}, "sites": [["Ca", "1a", 0, 0, 0], ["Mn", "1b", 0, 0, 0.5], ["In", "1c", 0.5, 0.5, 0], ["In", "4i", 0, 0.5, 0.2969]], "relaxed_in": "r²SCAN", "starting_structure": "a calculated one from the Alexandria database"}, "values": {"plasma_frequency_eV": 5.38, "rms_fermi_velocity_1e5_m_per_s": 8.46, "resistivity_times_mean_free_path_1e-16_ohm_m2": 15.6, "lowest_plasma_frequency_eV": 4.94, "highest_plasma_frequency_eV": 6.18, "resistivity_times_mean_free_path_along_best_axis_1e-16_ohm_m2": 11.6, "resistivity_times_mean_free_path_along_worst_axis_1e-16_ohm_m2": 19.0, "spin_polarisation_of_current_percent": 11}, "ground_state": {"method": "r²SCAN", "program": "dft", "energy_above_hull_meV_per_atom": 16, "magnetic_order": "ferromagnetic", "kind_of_order_is_decided_in_this_method": false}, "notes_on_the_results": {"notes": ["The plasma frequency is 4.94 eV in the ab plane and 6.18 along c, with a root mean square of 5.38.", "The resistivity times λ is 19.0 × 10⁻¹⁶ Ω m² in the ab plane and 11.6 along c, with a harmonic mean of 15.6.", "The mean plasma frequency is 4.02 eV for the majority spin and 3.59 eV for the minority spin, which add in squares. In these sums the two spins have 0.18 and 0.20 states per eV and atom, with root-mean-square velocities of 9.09 and 7.83 × 10⁵ m/s. With one relaxation time, the current's spin polarisation is 11%, in favour of the majority spin.", "The remaining notes are on the crystal's structure and ground state.", "The magnetic order is undecided, since the lowest states are too close to rank with confidence."]}, "run_times": {"this_property": ["r²SCAN single point with band energies, 5 runs (7 atoms, 512 k-points, spin-polarised): from 11 s (bands at 54 k-points) to 20 s (bands at 320 k-points) on 16 vCPUs (AMD EPYC), summing to 75 s.", "BoltzTraP2, band interpolation and Boltzmann transport, 3 runs (7 atoms): from 19 s (10 bands, 300 irreducible k-points) to 25 s (10 bands, 54 irreducible k-points) on 4 vCPUs (AMD EPYC), summing to 65 s.", "Together these used 24 vCPU-minutes."]}}